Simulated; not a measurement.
{"series": "Capture at the (+4/+3) level of interstitials in β-Ga₂O₃", "what_changes": "the atom that is put in", "about": "These values are gathered from the members' own records, and the series may have further members that aren't given here. A pair of members is compared in the methods that have both. The methods disagree on it if two put it in opposite orders, each by more than any stated margin, and it's otherwise too close to tell if one is within that margin. Signs are counted likewise. A percentage is null where the mean size is within the margin. Agreement between methods doesn't show that they're right.", "quantities": [{"quantity": "the level above the valence band, in eV", "methods_and_checks": ["DFT, in supercells of 120 to 224 sites, with the screened hybrid HSE06, r²SCAN with 1/ε∞ of exact exchange (DD-r²SCAN), the middle-range hybrid HISS and plain r²SCAN. Each has its own band edges and its own curves, along the line between the two charges' minima. A small v is a vacancy. HSE06's levels passed their lab check, missing 55 measured ones, mostly in Si, Ge and GaN, by 0.13 eV on average (10% of the gap), while HISS's and r²SCAN's failed it. HSE06's differences within a host missed by 0.14 eV, nearly their own mean size, its only three in oxides were about 0.4 eV too shallow, and no gate oxide or silicon nitride was checked."], "members": [{"member": "C_i", "note": "+3 is never the stable charge.", "HSE06": 2.72, "DD-r²SCAN": 3.34, "HISS": 3.38, "r²SCAN": 1.73}, {"member": "N_i", "note": "Its own record has further notes. It's outside the gap in r²SCAN.", "HSE06": 0.45, "DD-r²SCAN": 1.16, "HISS": 1.11, "r²SCAN": -0.47}], "agreement": {"margin": 0.03, "all methods": {"on_each_member's_sign": {"agree": 1, "disagree": 1}, "on_each_pair's_order": {"agree": 1, "disagree": 0}}, "DD-r²SCAN against HSE06": {"on_each_member's_sign": {"agree": 2, "disagree": 0}, "on_each_pair's_order": {"agree": 1, "disagree": 0}, "mean_difference": 0.665, "mean_absolute_difference_as_percent_of_the_mean_size": 42.0, "mean_absolute_difference_in_changes_between_members_as_percent_of_their_mean_size": 4.0}, "HISS against HSE06": {"on_each_member's_sign": {"agree": 2, "disagree": 0}, "on_each_pair's_order": {"agree": 1, "disagree": 0}, "mean_difference": 0.66, "mean_absolute_difference_as_percent_of_the_mean_size": 41.6, "mean_absolute_difference_in_changes_between_members_as_percent_of_their_mean_size": 0.0}, "r²SCAN against HSE06": {"on_each_member's_sign": {"agree": 1, "disagree": 1}, "on_each_pair's_order": {"agree": 1, "disagree": 0}, "mean_difference": -0.955, "mean_absolute_difference_as_percent_of_the_mean_size": 60.3, "mean_absolute_difference_in_changes_between_members_as_percent_of_their_mean_size": 3.1}}}, {"quantity": "the mean of the two charges' relaxation energies, in eV", "methods_and_checks": ["DFT, in supercells of 120 to 224 sites, with the screened hybrid HSE06, r²SCAN with 1/ε∞ of exact exchange (DD-r²SCAN), the middle-range hybrid HISS and plain r²SCAN. Each has its own band edges and its own curves, along the line between the two charges' minima. A small v is a vacancy. These missed their lab check: 20 in HSE06, mostly in GaN, were too large by 0.17 eV on average (53% of their mean), as an offset and not a factor, though changes within a host were good to 28%."], "members": [{"member": "C_i", "note": "+3 is never the stable charge. HSE06's, DD-r²SCAN's, HISS's and r²SCAN's rest on an extended curve.", "HSE06": 2.18, "DD-r²SCAN": 2.19, "HISS": 2.24, "r²SCAN": 1.97}, {"member": "N_i", "note": "Its own record has further notes. HSE06's and r²SCAN's rest on an extended curve.", "HSE06": 1.88, "DD-r²SCAN": 2.01, "HISS": 2.06, "r²SCAN": 1.67}], "agreement": {"margin": 0.03, "all methods": {"on_each_member's_sign": {"agree": 2, "disagree": 0}, "on_each_pair's_order": {"agree": 1, "disagree": 0}}, "DD-r²SCAN against HSE06": {"on_each_member's_sign": {"agree": 2, "disagree": 0}, "on_each_pair's_order": {"agree": 1, "disagree": 0}, "mean_difference": 0.07, "mean_absolute_difference_as_percent_of_the_mean_size": 3.4, "mean_absolute_difference_in_changes_between_members_as_percent_of_their_mean_size": 40.0}, "HISS against HSE06": {"on_each_member's_sign": {"agree": 2, "disagree": 0}, "on_each_pair's_order": {"agree": 1, "disagree": 0}, "mean_difference": 0.12, "mean_absolute_difference_as_percent_of_the_mean_size": 5.9, "mean_absolute_difference_in_changes_between_members_as_percent_of_their_mean_size": 40.0}, "r²SCAN against HSE06": {"on_each_member's_sign": {"agree": 2, "disagree": 0}, "on_each_pair's_order": {"agree": 1, "disagree": 0}, "mean_difference": -0.21, "mean_absolute_difference_as_percent_of_the_mean_size": 10.3, "mean_absolute_difference_in_changes_between_members_as_percent_of_their_mean_size": 0.0}}}, {"quantity": "the classical barrier to capturing an electron, in eV, where the level is in the gap and the curves give one under 2.5", "methods_and_checks": ["DFT, in supercells of 120 to 224 sites, with the screened hybrid HSE06, r²SCAN with 1/ε∞ of exact exchange (DD-r²SCAN), the middle-range hybrid HISS and plain r²SCAN. Each has its own band edges and its own curves, along the line between the two charges' minima. A small v is a vacancy. These missed their lab check: half of 16 in HSE06 were 0.12 to 2.3 eV where the measured activation energy is under 0.09, so a high one doesn't show that the real capture is slow."], "members": [{"member": "C_i", "note": "+3 is never the stable charge. HSE06's, DD-r²SCAN's, HISS's and r²SCAN's rest on an extended curve.", "HSE06": 0.05, "DD-r²SCAN": 0.01, "HISS": 0.0, "r²SCAN": 0.05}, {"member": "N_i", "note": "Its own record has further notes."}]}, {"quantity": "the classical barrier to capturing a hole, in eV, where the level is in the gap and the curves give one under 2.5", "methods_and_checks": ["DFT, in supercells of 120 to 224 sites, with the screened hybrid HSE06, r²SCAN with 1/ε∞ of exact exchange (DD-r²SCAN), the middle-range hybrid HISS and plain r²SCAN. Each has its own band edges and its own curves, along the line between the two charges' minima. A small v is a vacancy. These missed their lab check: half of 16 in HSE06 were 0.12 to 2.3 eV where the measured activation energy is under 0.09, so a high one doesn't show that the real capture is slow."], "members": [{"member": "C_i", "note": "+3 is never the stable charge.", "HSE06": 0.03, "DD-r²SCAN": 0.12, "r²SCAN": 0.02}, {"member": "N_i", "note": "Its own record has further notes.", "DD-r²SCAN": 0.08}]}]}